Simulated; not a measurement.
{"formula": "Au5In2", "space_group": "C2/c", "property": "plasma frequency and Fermi velocity", "method": {"name": "r²SCAN", "program": "The DFT code and BoltzTraP2 26.3.1", "known_error": "In our tests on 28 metals, its plasma frequencies missed the measured ones by 13% in the median and were mostly too high, most of all in the magnets Fe and FeSn, at 1.7 and 2.6 times the measured."}, "notes": ["BoltzTraP2 interpolated the bands from 4858 irreducible k-points. The sums over the Fermi surface are at 300 K, without spin–orbit coupling. The plasma frequency is Drude's, unscreened. All electrons are taken to have one mean free path λ, which isn't calculated. Correlations that make electrons heavier are left out."], "structure": {"cell": {"a": 13.581, "b": 5.049, "c": 7.72, "beta": 96.86}, "sites": [["Au", "4e", 0, 0.1741, 0.25], ["Au", "8f", 0.0748, 0.3389, 0.6067], ["Au", "8f", 0.2229, 0.3705, 0.3285], ["In", "8f", 0.1324, 0.1672, 0.961]], "relaxed_in": "r²SCAN", "starting_structure": "a calculated one from the Alexandria database"}, "values": {"plasma_frequency_eV": 6.74, "rms_fermi_velocity_1e5_m_per_s": 11.2, "resistivity_times_mean_free_path_1e-16_ohm_m2": 12.6, "lowest_plasma_frequency_eV": 6.42, "highest_plasma_frequency_eV": 7.01, "resistivity_times_mean_free_path_along_best_axis_1e-16_ohm_m2": 11.5, "resistivity_times_mean_free_path_along_worst_axis_1e-16_ohm_m2": 13.5}, "ground_state": {"method": "r²SCAN", "program": "dft", "energy_above_hull_meV_per_atom": 11, "magnetic_order": "none"}, "notes_on_the_results": {"notes": ["The plasma frequency is 7.01 eV at 13° from a, 6.77 at 13° from the normal to the ab plane and 6.42 along b, with a root mean square of 6.74. On their own k-mesh, these sums have 0.26 states per eV and atom at the Fermi level.", "The resistivity times λ is 11.5 × 10⁻¹⁶ Ω m² at 5° from a, 13.0 at 5° from the normal to the ab plane and 13.5 along b, with a harmonic mean of 12.6."]}, "run_times": {"this_property": ["r²SCAN single point with band energies, 17 runs (14 atoms, 192 k-points): from 12 s (bands at 85 k-points) to 81 s (bands at 320 k-points) on 16 vCPUs, summing to 11 min.", "BoltzTraP2, band interpolation and Boltzmann transport, 4 runs (14 atoms): from 12 s (7 bands, 85 irreducible k-points) to 32 s (8 bands, 1,640 irreducible k-points) on 4 vCPUs (AMD EPYC), summing to 75 s.", "BoltzTraP2, band interpolation and Boltzmann transport (14 atoms, 8 bands, 4,858 irreducible k-points): 72 s on 32 vCPUs (Intel Xeon).", "Together these used 3.8 vCPU-hours."]}}